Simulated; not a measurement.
{"formula": "LaYRhPt", "space_group": "Amm2", "property": "plasma frequency and Fermi velocity", "method": {"name": "r²SCAN", "program": "The DFT code and BoltzTraP2 26.3.1", "known_error": "In our tests on 28 metals, its plasma frequencies missed the measured ones by 13% in the median and were mostly too high, most of all in the magnets Fe and FeSn, at 1.7 and 2.6 times the measured."}, "notes": ["BoltzTraP2 interpolated the bands from 396 irreducible k-points. The sums over the Fermi surface are at 300 K, without spin–orbit coupling. The plasma frequency is Drude's, unscreened. All electrons are taken to have one mean free path λ, which isn't calculated. Correlations that make electrons heavier are left out."], "structure": {"cell": {"a": 4.452, "b": 3.897, "c": 10.596}, "sites": [["La", "2a", 0, 0, 0], ["Y", "2b", 0.5, 0, 0.2829], ["Rh", "2a", 0, 0, 0.7446], ["Pt", "2b", 0.5, 0, 0.5662]], "relaxed_in": "r²SCAN", "starting_structure": "a calculated one from the Alexandria database"}, "values": {"plasma_frequency_eV": 4.0, "rms_fermi_velocity_1e5_m_per_s": 5.17, "resistivity_times_mean_free_path_1e-16_ohm_m2": 16.6, "lowest_plasma_frequency_eV": 3.38, "highest_plasma_frequency_eV": 4.32, "resistivity_times_mean_free_path_along_best_axis_1e-16_ohm_m2": 13.8, "resistivity_times_mean_free_path_along_worst_axis_1e-16_ohm_m2": 23.1}, "ground_state": {"method": "r²SCAN", "program": "dft", "energy_above_hull_meV_per_atom": 34, "magnetic_order": "none"}, "notes_on_the_results": {"notes": ["The plasma frequency is 4.32 eV along a, 4.25 along b and 3.38 along c, with a root mean square of 4.00. On their own k-mesh, these sums have 0.53 states per eV and atom at the Fermi level.", "The resistivity times λ is 13.8 × 10⁻¹⁶ Ω m² along b, 15.3 along a and 23.1 along c, with a harmonic mean of 16.6."]}, "run_times": {"this_property": ["r²SCAN single point with band energies, 3 runs (4 atoms, 480 k-points): from 17 s (bands at 150 k-points) to 24 s (bands at 320 k-points) on 4 vCPUs (AMD EPYC), summing to 63 s.", "BoltzTraP2, band interpolation and Boltzmann transport, 2 runs (4 atoms, 3 bands): 4 s (150 irreducible k-points) and 4 s (396 irreducible k-points) on 4 vCPUs (Intel Xeon).", "Together these used 4.7 vCPU-minutes."]}}